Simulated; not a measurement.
{"material": "amorphous Ba₀.₇Ti₀.₃O₁.₃ on 4H-SiC", "family": "amorphous insulators on GaN and silicon carbide", "design": {"channel": "4H-SiC", "host": "Ba", "guest": "Ti", "share": 0.3, "nitrogen": 0}, "what": "one cell of amorphous Ba₀.₇Ti₀.₃O₁.₃", "formula": "Ba28Ti12O52", "method": "Quenched from the melt with the learned potential PET-MAD, which also gave the vibrations, and relaxed with its cell in r²SCAN (our DFT code). The gap with vibrations is from one snapshot, so its difference from the gap at rest is noisy. A gap is at Γ. It passes over one filled level for every 20 anions, and up to as many empty ones that are spread over fewer than ten atoms. The optical permittivity is from r²SCAN in VASP.", "check_against_measurements": {"summary": "Barriers for holes were compared with 18 photoemission values from three groups, mostly of simple oxides on GaN. A change of insulator within one group's values was 0.63 eV off, against 1.03 eV for predicting no change, but among the metal oxides alone it was hardly better than predicting no change. Barriers for electrons failed the same check (1.6 eV off, no better than no change), and oxynitrides, the interface's own dipole and the other properties are unchecked.", "properties": {"barrier for holes": {"bar": "missed, with an error in a change of 0.63 eV, where 0.5 was allowed and predicting no change gives 1.03", "least_change_taken_as_resolved": "0.65 eV"}}, "failed": {"barrier for electrons": "an error in a change of 1.63 eV, against a bar of 0.50 and 1.60 for predicting no change"}}, "known_limit": "Against 12 measured cases on GaN and SiC, ten of this method's conduction edges were within about 0.8 eV, as often high as low. MgO's was about 3 eV too low, and that of an oxide of Al and Ti 1.5 eV too high. So a change in the barrier for electrons between insulators was no better than predicting none.", "caveats": ["By our own rule, a cell is partly crystallised if its cations' strongest Bragg peak is over half a perfect crystal's. Glassy ones have 0.15 to 0.4 of it, and some lie between.", "The hybrid's gaps of these glasses can miss those of real films by about 2 eV either way. Silica's is 9.9 eV against a measured 8.9 (Afanas'ev and Stesmans, 2000), and MgO's barriers on GaN are 2.3 eV for holes and 0.1 for electrons, against a measured 1.2 and 2.8 (Supardan and colleagues, 2019)."], "quench_ps": 14.1, "partly_crystallised": false, "density_g_cm3": 4.414, "optical_permittivity_zz": 3.205, "gap_ev": {"r2scan": 3.214, "hse06": 4.103, "dielectric_dependent_pbe0": 5.334, "dielectric_dependent_pbe0_with_vibrations": 5.29}, "cations": {"Ba": {"anions_around": 5.464, "median_bond_angstrom": 2.69}, "Ti": {"anions_around": 4.0, "median_bond_angstrom": 1.814}}, "largest_force_left_ev_angstrom": 0.044, "structure_from_learned_potential": {"lattice_angstrom": [[12.607, 0.0, 0.0], [0.0, 12.607, 0.0], [0.0, 0.0, 12.607]], "sites_fractional": [["O", 0.3401, 0.5119, 0.8697], ["Ti", 0.636, 0.6222, 0.6945], ["Ti", 0.1674, 0.1403, 0.0791], ["Ba", 0.1848, 0.1479, 0.7965], ["O", 0.9768, 0.9666, 0.3773], ["Ba", 0.2704, 0.8439, 0.2257], ["Ba", 0.6339, 0.9518, 0.3169], ["Ba", 0.1772, 0.8873, 0.9344], ["O", 0.531, 0.9012, 0.8587], ["Ti", 0.417, 0.9617, 0.7974], ["O", 0.658, 0.6553, 0.2499], ["O", 0.8092, 0.6732, 0.0622], ["O", 0.0941, 0.3462, 0.7608], ["Ba", 0.9125, 0.1091, 0.8857], ["Ba", 0.9602, 0.9797, 0.1765], ["O", 0.3829, 0.4112, 0.0814], ["O", 0.4834, 0.8479, 0.3805], ["O", 0.7465, 0.2772, 0.5233], ["O", 0.7358, 0.3362, 0.1467], ["Ba", 0.6902, 0.8936, 0.6944], ["Ba", 0.9532, 0.3372, 0.1432], ["O", 0.6554, 0.4801, 0.7238], ["O", 0.5746, 0.2727, 0.8768], ["Ti", 0.7439, 0.7422, 0.171], ["O", 0.4641, 0.0333, 0.6735], ["O", 0.7449, 0.0339, 0.8193], ["O", 0.3498, 0.0504, 0.886], ["Ba", 0.8628, 0.1218, 0.4758], ["O", 0.3042, 0.221, 0.6561], ["O", 0.7437, 0.953, 0.4945], ["Ba", 0.0072, 0.6752, 0.1763], ["O", 0.6635, 0.8512, 0.1159], ["O", 0.7095, 0.6492, 0.5724], ["O", 0.5901, 0.1459, 0.1467], ["O", 0.085, 0.7622, 0.7913], ["Ba", 0.462, 0.4051, 0.7332], ["Ti", 0.0919, 0.9839, 0.4587], ["O", 0.7583, 0.1491, 0.3006], ["O", 0.0797, 0.0543, 0.0047], ["O", 0.0928, 0.1229, 0.4916], ["Ba", 0.5935, 0.247, 0.411], ["Ti", 0.4126, 0.5231, 0.9957], ["O", 0.3458, 0.5768, 0.3813], ["O", 0.5208, 0.2527, 0.6023], ["Ba", 0.4298, 0.2131, 0.0145], ["Ba", 0.3618, 0.907, 0.5195], ["Ti", 0.0278, 0.8658, 0.7085], ["O", 0.0523, 0.9863, 0.7822], ["O", 0.2122, 0.9591, 0.3833], ["Ti", 0.3843, 0.4463, 0.436], ["Ba", 0.567, 0.7337, 0.9687], ["Ba", 0.2504, 0.1587, 0.3333], ["O", 0.3488, 0.453, 0.5725], ["Ba", 0.2892, 0.6651, 0.7146], ["Ba", 0.2503, 0.4997, 0.211], ["Ba", 0.1643, 0.4255, 0.9439], ["O", 0.5225, 0.4375, 0.3899], ["O", 0.3713, 0.639, 0.0672], ["Ba", 0.8862, 0.6817, 0.8529], ["O", 0.5578, 0.5287, 0.9865], ["Ba", 0.6768, 0.1948, 0.7167], ["Ba", 0.6432, 0.0162, 0.9862], ["Ti", 0.9553, 0.3628, 0.8021], ["Ti", 0.7249, 0.1906, 0.1672], ["Ba", 0.5401, 0.6689, 0.4357], ["Ba", 0.5947, 0.4769, 0.1946], ["Ba", 0.8722, 0.8074, 0.4723], ["O", 0.4115, 0.1198, 0.4627], ["O", 0.6872, 0.7044, 0.8039], ["O", 0.2693, 0.7302, 0.5284], ["Ba", 0.805, 0.4468, 0.5895], ["O", 0.0671, 0.8846, 0.5662], ["O", 0.8116, 0.1165, 0.0766], ["Ba", 0.1668, 0.3524, 0.5631], ["O", 0.0766, 0.4894, 0.1167], ["O", 0.293, 0.3573, 0.3724], ["O", 0.1647, 0.6848, 0.3106], ["O", 0.3236, 0.8617, 0.7608], ["Ba", 0.7089, 0.4082, 0.9204], ["O", 0.2767, 0.0723, 0.1422], ["O", 0.8451, 0.8, 0.2562], ["O", 0.4988, 0.6458, 0.6666], ["O", 0.9483, 0.3294, 0.9422], ["Ti", 0.4185, 0.1569, 0.5998], ["O", 0.8698, 0.2699, 0.7366], ["O", 0.8902, 0.8285, 0.7005], ["Ti", 0.2153, 0.637, 0.4376], ["O", 0.219, 0.2393, 0.9847], ["O", 0.1301, 0.5431, 0.4985], ["O", 0.0899, 0.1936, 0.1885], ["O", 0.9016, 0.494, 0.7797], ["O", 0.1018, 0.8331, 0.1137]]}, "structure_after_r2scan": {"lattice_angstrom": [[12.392, -0.055, 0.255], [-0.055, 12.791, 0.326], [0.255, 0.326, 12.478]], "sites_fractional": [["O", 0.343, 0.5026, 0.8679], ["Ti", 0.6432, 0.6226, 0.6873], ["Ti", 0.1721, 0.1403, 0.0771], ["Ba", 0.2009, 0.1367, 0.7834], ["O", 0.9775, 0.9652, 0.3876], ["Ba", 0.2716, 0.8503, 0.2437], ["Ba", 0.5959, 0.973, 0.3341], ["Ba", 0.1759, 0.8925, 0.9474], ["O", 0.5387, 0.8919, 0.8607], ["Ti", 0.428, 0.9542, 0.7943], ["O", 0.6445, 0.6563, 0.2458], ["O", 0.7983, 0.6915, 0.058], ["O", 0.0987, 0.3218, 0.7609], ["Ba", 0.9156, 0.1188, 0.8896], ["Ba", 0.9494, 0.9707, 0.1827], ["O", 0.3765, 0.406, 0.0849], ["O", 0.4426, 0.8415, 0.3789], ["O", 0.7659, 0.2913, 0.5217], ["O", 0.7243, 0.3358, 0.1461], ["Ba", 0.6966, 0.8986, 0.6988], ["Ba", 0.9516, 0.3368, 0.1568], ["O", 0.67, 0.4841, 0.7185], ["O", 0.5756, 0.2762, 0.8695], ["Ti", 0.7369, 0.7513, 0.175], ["O", 0.4802, 0.0153, 0.6601], ["O", 0.7488, 0.0416, 0.8189], ["O", 0.3689, 0.0494, 0.8778], ["Ba", 0.8539, 0.1175, 0.4707], ["O", 0.2932, 0.1542, 0.5938], ["O", 0.7319, 0.9495, 0.4923], ["Ba", 0.002, 0.6722, 0.1828], ["O", 0.6581, 0.8618, 0.1253], ["O", 0.7192, 0.6539, 0.5616], ["O", 0.5803, 0.1413, 0.1521], ["O", 0.0904, 0.7702, 0.8008], ["Ba", 0.4722, 0.4094, 0.725], ["Ti", 0.0929, 0.0067, 0.4579], ["O", 0.7541, 0.1518, 0.2993], ["O", 0.073, 0.0568, 0.0195], ["O", 0.0763, 0.1449, 0.4702], ["Ba", 0.6117, 0.2765, 0.4108], ["Ti", 0.4153, 0.5153, 0.9923], ["O", 0.3275, 0.5783, 0.3968], ["O", 0.5115, 0.247, 0.5986], ["Ba", 0.4333, 0.2132, 0.0111], ["Ba", 0.3261, 0.891, 0.5381], ["Ti", 0.0396, 0.877, 0.7152], ["O", 0.051, 0.9879, 0.798], ["O", 0.2163, 0.9814, 0.3827], ["Ti", 0.3751, 0.4482, 0.4444], ["Ba", 0.5809, 0.7253, 0.9735], ["Ba", 0.2816, 0.1659, 0.3216], ["O", 0.3314, 0.4314, 0.5817], ["Ba", 0.2861, 0.6632, 0.7372], ["Ba", 0.2475, 0.5083, 0.2158], ["Ba", 0.1669, 0.4094, 0.9535], ["O", 0.5183, 0.4562, 0.3997], ["O", 0.3781, 0.6299, 0.0608], ["Ba", 0.894, 0.6804, 0.8488], ["O", 0.5628, 0.5205, 0.9819], ["Ba", 0.6782, 0.2, 0.7121], ["Ba", 0.6345, 0.017, 0.9881], ["Ti", 0.9654, 0.3678, 0.8061], ["Ti", 0.7158, 0.1905, 0.1649], ["Ba", 0.5329, 0.6718, 0.4328], ["Ba", 0.5874, 0.4814, 0.1916], ["Ba", 0.863, 0.8052, 0.4733], ["O", 0.4649, 0.1122, 0.433], ["O", 0.6925, 0.7017, 0.7949], ["O", 0.2225, 0.7097, 0.553], ["Ba", 0.8338, 0.4588, 0.5862], ["O", 0.1068, 0.9242, 0.5838], ["O", 0.8032, 0.121, 0.0725], ["Ba", 0.1512, 0.3285, 0.5498], ["O", 0.0744, 0.4899, 0.1233], ["O", 0.2958, 0.3603, 0.3711], ["O", 0.1509, 0.6896, 0.3244], ["O", 0.3258, 0.8605, 0.7663], ["Ba", 0.7167, 0.4004, 0.9163], ["O", 0.2819, 0.069, 0.1368], ["O", 0.8435, 0.7937, 0.2604], ["O", 0.5007, 0.6342, 0.6624], ["O", 0.9532, 0.3408, 0.9508], ["Ti", 0.4343, 0.1329, 0.5732], ["O", 0.8582, 0.2928, 0.7542], ["O", 0.9035, 0.836, 0.6927], ["Ti", 0.188, 0.6246, 0.4496], ["O", 0.2302, 0.2261, 0.9662], ["O", 0.0954, 0.5179, 0.4831], ["O", 0.1129, 0.2164, 0.1816], ["O", 0.9345, 0.503, 0.7721], ["O", 0.0947, 0.8335, 0.1233]]}, "run_times": ["r²SCAN and HSE06 on the channel's crystal in our DFT code (8 atoms): 8 s on 16 vCPUs (Intel Xeon).", "melt, quench and vibrations of the glass with PET-MAD, 6 runs (92 atoms): 1,592 to 2,067 s each on 4 vCPUs (AMD EPYC).", "r²SCAN relaxation of the glass in our DFT code, 6 runs (92 atoms): 388 to 968 s each on 16 vCPUs (Intel Xeon).", "levels of the glass in our DFT code, once with HSE06 and twice with dielectric-dependent PBE0, 6 runs (92 atoms): 387 to 538 s each on 16 vCPUs (Intel Xeon).", "melt and quench of the insulator on the channel with PET-MAD, 10 runs (272 atoms): 1,308 to 2,145 s each on 16 vCPUs (AMD EPYC).", "r²SCAN relaxation of the stack in our DFT code, 10 runs (368 atoms): 304 to 616 s each on 16 vCPUs (Intel Xeon)."]}